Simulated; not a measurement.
{"property": "core-level binding energies and their shifts (XPS)", "surface": "β-Si₃N₄(0001) with 6.0 NH₂ and 6.0 NH per nm²", "species": "What this step leaves on the surface.", "step": "First ligand exchange, on β-Si₃N₄(0001) with 6.0 NH₂ and 6.0 NH per nm²: MoF₆ binds at N–H and loses F as HF", "equation": "N–H* + MoF₆ → N–MoF₅* + HF", "notation": "A star marks what is bound to the surface.", "molecules": ["MoF₆, molybdenum hexafluoride", "HF, hydrogen fluoride"], "structure_from": "r²SCAN+rVV10 in our DFT code relaxed it, after a search with a learned potential. In that functional the step's energy is -0.95 eV, where a negative one is downhill. That doesn't show that the step occurs, and the product may have lower forms.", "series": ["Core levels after a step on several surfaces: MoF₆ binds at X–H and loses F as HF, changing the surface", "Core levels after a step on β-Si₃N₄(0001) with 6.0 NH₂ and 6.0 NH per nm²: MF₆ binds at N–H and loses F as HF, changing the central atom M"], "slab": "The slab was cut from the bulk crystal, with five atomic planes. Its lowest layers are held at the bulk's places, and their cut bonds are capped with H. Its top was annealed with the learned potential PET-MAD-S 1.6, and r²SCAN+rVV10 then chose among several forms. Here its cell has 45 Si, 69 N, 44 H, Mo and 5 F in all, on 1.50 nm², which makes 0.67 of the added species per nm². The crystal's own narrow channels run straight through the slab, to its held back.", "definition": "A binding energy is the energy that takes one electron out of that atom's core shell, with the other electrons relaxed and the nuclei held, as in the main line of an X-ray photoelectron spectrum (XPS). It counts from the clean face's vacuum level, with the substrate's own lines held where they are on the clean face, as spectra are aligned in practice. A measured spectrum counts from the sample's Fermi level, and so lies several eV lower, so it's the distances between the lines here, the substrate's included, that compare with one. A shift is this line less the other, so that a positive one is a higher binding energy. Its initial-state part is the change in the depth of the shell's Kohn–Sham level without a hole, and its final-state part is the rest, which is negative where the hole is better screened. Satellites, multiplets and vibrations are left out.", "method": "Plane-wave PAW DFT in VASP 6.6.1, in r²SCAN, HSE06 and PBEsol, all on that one structure, with a cutoff of 450 eV, real-space projectors, Gaussian smearing of 0.05 eV, the Γ point, and the Coulomb kernel cut off across the vacuum. The PAW files are Si_GW, N_GW, H, Mo_sv and F. Each energy is the difference of two self-consistent total energies, with and without the hole (ΔSCF). The hole is spherical and has no spin, and the rest of the core is frozen. The runs have no spin. The electron leaves the slab. Our own classical correction turns the thin slab, with a hole in every cell, into a thick solid with one hole. It treats the hole as a charge in a layered dielectric (after Komsa and Pasquarello, Phys. Rev. Lett. 110, 095505, 2013), whose permittivity is the slab's own answer to a field in r²SCAN. With a hole the bands' fillings are held, with few or no empty bands, so VASP's warnings of too few bands and of their order are expected. The energy is minimised until a step gains under 3 meV, or for at most 16 steps (twice, if those still gain over 30), in PBEsol from the ground state's orbitals, and then in each other functional from the last one's. That aims at the state which grows out of the ground state, though where the hole pulls an empty level down, electrons can drift into it. Charges are Bader's, from critic2, and count the hole's own. They're only a rough guide to a shift, since a hole makes its atom's basin swell, and the border between two atoms of one element moves easily. So a species' gain of Bader electrons overstates what the hole draws from the slab, most of all where its atom is bonded to the surface. A bond here is a distance within about 0.4 Å of the sum of two covalent radii.", "scale": "", "known_errors": "Our lab check was on OH, water and small molecules on oxides, half of them on TiO₂. r²SCAN missed 14 measured shifts between two lines of one element in one sample by 0.30 eV on average, or 11% of their mean size (HSE06 by 0.31 eV and PBEsol by 0.29 eV), and by 1.1 at most, and had the right sign in 14 of the 14 of 0.2 eV or more. It missed 4 distances between lines of unlike elements by 0.34 eV on average, or 0.16% (HSE06 by 0.26 eV and PBEsol by 0.53 eV), and by 0.5 at most. That met our own marks. It had no case like this one, with such a species on this sort of substrate, so these values' errors may be larger. A transition metal's own line in a compound is less sure: r²SCAN missed 6 measured shifts of Ti, Cr, Fe and Co between gases by 0.45 eV on average, or 18% (HSE06 by 0.30 eV). The scale of Mo is set in a metallic crystal, and carries over to other materials less well. On such scales r²SCAN's binding energies of gases were off from measurements by -0.1 to +0.1 eV for Sn, -1.2 to -0.3 eV for Ti, -1.1 to -0.3 eV for Cr, +0.3 to +0.4 eV for Fe and +0.2 to +0.9 eV for Co (at most 0.3%), and no other element was tested. A distance between such a line and another element's has that error too, and shifts between like compounds should be surer. On the molecules by which we chose the PAW files, r²SCAN's shifts differed on average from those of all-electron PySCF, whose whole core relaxes, by 0.17 eV for Mo (3%; 4 molecules; 0.04 eV in the final-state part alone), 0.03 eV for F (3%; 8 molecules; 0.01 eV in the final-state part alone), 0.04 eV for N (1%; 8 molecules; 0.02 eV in the final-state part alone) and 0.18 eV for Si (7%; 6 molecules; 0.11 eV in the final-state part alone). In tests on a few insulators and semiconductors, a line moved by 0.03 eV on average and 0.16 at most with the holes twice as far apart, at the same coverage (21 holes, in PBEsol); by 0.03 eV on average and 0.10 at most with a thicker slab (9 holes, in PBEsol); by 0.01 eV on average and 0.08 at most with a finer k-mesh (15 holes, in PBEsol); by 0.03 eV on average and 0.13 at most with a cutoff of 600 eV and exact projectors (9 holes, in r²SCAN). Between our thin slabs of one compound, the distance of the substrate's own lines from each other varies by up to about 0.4 eV (0.7 in SrTiO₃). No shift of a surface species from a free molecule was checked against measurements, and such a one also has the error of the face's vacuum level. The lines are for this coverage, and include the field of the species in the other cells. In three PBEsol tests outside metals, a quarter of the coverage moved a line by 0.14 to 0.37 eV, or 14 to 27% of the species' change to the vacuum level. A line also depends on its structure: bonds 0.02 Å shorter moved one molecule's Hf 4f by 0.22 eV.", "doubts_on_the_structure": ["Each line's atom is described by its bonds in the structure that was used."], "substrate": {"about": "Its own lines are of a hole on one atom near the clean slab's middle, which is only 4 Å under its outermost atoms, moved by their initial-state shifts to the mean of that element's atoms there.", "binding_energy_eV": {"Si 2p3/2": {"r²SCAN": 104.67, "HSE06": 104.68, "PBEsol": 104.55}, "N 1s": {"r²SCAN": 400.42, "HSE06": 400.44, "PBEsol": 400.55}}, "standard_deviation_of_those_atoms'_levels_in_r²SCAN_eV": {"Si": 0.05, "N": 0.1}, "electronic_permittivity_in_the_slab's_middle_in_r²SCAN": 4.1, "change_of_the_vacuum_level_from_the_clean_face's_in_r²SCAN_eV": 2.09}, "lines": [{"line": "Mo 3d5/2", "atom": "Mo1", "which_is": "Mo in F5Mo, bonded to 5 F, and to N of the surface", "atoms_like_it_with_itself": 1, "bond_lengths_ang": {"F": [1.88, 1.9, 1.9, 1.9, 1.91], "surface N": [1.77]}, "height_over_the_clean_face's_outermost_heavy_atom_ang": 1.7, "rerun": "So r²SCAN and HSE06 were run again from r²SCAN's own ground state, which stops sooner, with less of that transfer, and those are the values here. Where a transfer is real, the first value may be the better one. PBEsol's correction for the images takes the new dipole too. At first r²SCAN gave 236.30 eV.", "doubt": "Its energy was slow to settle, probably as electrons drifted into a level that the hole pulls down. So every functional's value may include some or all of that transfer, and a measured line may be split, or lie higher. The functionals differ by over 1 eV, which is far more than usual.", "binding_energy_eV": {"r²SCAN": 236.44, "HSE06": 237.33, "PBEsol": 235.85}, "shifts": [{"from": "free MoF6's Mo bonded to 6 F", "eV": {"r²SCAN": -7.23, "HSE06": -7.49, "PBEsol": -7.06}, "initial-state_part_in_r²SCAN_eV": -5.01, "final-state_part_in_r²SCAN_eV": -2.22}], "in_r²SCAN": {"bader_charge_without_and_with_the_hole_e": [2.95, 2.64], "species'_gain_of_bader_electrons_with_the_hole": 0.73, "correction_for_the_hole's_images_already_included_eV": 2.13}}, {"line": "F 1s", "atom": "F2", "which_is": "F in F5Mo, bonded to Mo", "atoms_like_it_with_itself": 1, "bond_lengths_ang": {"Mo": [1.91]}, "height_over_the_clean_face's_outermost_heavy_atom_ang": 3.6, "doubt": "Its energy was slow to settle, probably as electrons drifted into a level that the hole pulls down. So every functional's value may include some or all of that transfer, and a measured line may be split, or lie higher. ", "binding_energy_eV": {"r²SCAN": 686.77, "HSE06": 686.73, "PBEsol": 686.83}, "shifts": [{"from": "free MoF6's F bonded to Mo", "eV": {"r²SCAN": -6.38, "HSE06": -6.48, "PBEsol": -6.27}, "initial-state_part_in_r²SCAN_eV": -5.2, "final-state_part_in_r²SCAN_eV": -1.18}], "in_r²SCAN": {"bader_charge_without_and_with_the_hole_e": [-0.64, 0.03], "species'_gain_of_bader_electrons_with_the_hole": 0.4, "correction_for_the_hole's_images_already_included_eV": 2.45}}, {"line": "F 1s", "atom": "F3", "which_is": "F in F5Mo, bonded to Mo", "atoms_like_it_with_itself": 4, "bond_lengths_ang": {"Mo": [1.9]}, "height_over_the_clean_face's_outermost_heavy_atom_ang": 1.5, "binding_energy_eV": {"r²SCAN": 687.89, "HSE06": 687.85, "PBEsol": 687.91}, "shifts": [{"from": "free MoF6's F bonded to Mo", "eV": {"r²SCAN": -5.25, "HSE06": -5.36, "PBEsol": -5.19}, "initial-state_part_in_r²SCAN_eV": -4.11, "final-state_part_in_r²SCAN_eV": -1.14}], "in_r²SCAN": {"bader_charge_without_and_with_the_hole_e": [-0.65, 0.02], "species'_gain_of_bader_electrons_with_the_hole": 0.25, "range_of_the_like_atoms'_initial-state_shifts_from_this_one_eV": [-0.08, 0.2], "correction_for_the_hole's_images_already_included_eV": 2.26}}, {"line": "N 1s", "atom": "N4", "which_is": "surface N bonded to Si, and to Mo of the species", "atoms_like_it_with_itself": 1, "bond_lengths_ang": {"Si": [1.71], "species Mo": [1.77]}, "hydrogen_bonds": ["accepted from N, 1.80 Å from the H"], "height_over_the_clean_face's_outermost_heavy_atom_ang": -0.1, "doubt": "Its energy was slow to settle, probably as electrons drifted into a level that the hole pulls down. So every functional's value may include some or all of that transfer, and a measured line may be split, or lie higher. ", "binding_energy_eV": {"r²SCAN": 400.54, "HSE06": 400.81, "PBEsol": 400.66}, "shifts": [{"from": "the substrate's own line", "eV": {"r²SCAN": 0.12, "HSE06": 0.38, "PBEsol": 0.11}, "initial-state_part_in_r²SCAN_eV": 0.46, "final-state_part_in_r²SCAN_eV": -0.34}], "in_r²SCAN": {"bader_charge_without_and_with_the_hole_e": [-1.47, -1.25], "correction_for_the_hole's_images_already_included_eV": 2.22}}, {"line": "N 1s", "atom": "N5", "which_is": "surface N bonded to 2 H and 2 Si", "atoms_like_it_with_itself": 1, "bond_lengths_ang": {"H": [1.04, 1.05], "Si": [1.81, 1.83]}, "hydrogen_bonds": ["donated to N, 1.96 Å from the H", "donated to N, 1.80 Å from the H"], "height_over_the_clean_face's_outermost_heavy_atom_ang": -1.4, "binding_energy_eV": {"r²SCAN": 402.97, "HSE06": 403.05, "PBEsol": 402.91}, "shifts": [{"from": "the substrate's own line", "eV": {"r²SCAN": 2.55, "HSE06": 2.61, "PBEsol": 2.36}, "initial-state_part_in_r²SCAN_eV": 2.06, "final-state_part_in_r²SCAN_eV": 0.49}], "in_r²SCAN": {"bader_charge_without_and_with_the_hole_e": [-1.84, -1.54], "correction_for_the_hole's_images_already_included_eV": 2.0}}], "agreement_of_the_functionals": {"shifts_whose_sign_they_agree_on": 5, "shifts_whose_sign_they_disagree_on": 0, "their_mean_span": "0.27 eV, or 6% of the shifts' mean size"}, "clean_face's_top_atoms'_binding_energies_in_r²SCAN_eV": ["N bonded to 2 H and Si, 0.0 Å deep: 402.16", "N bonded to H and 2 Si, 1.5 Å deep: 400.95", "N bonded to 3 Si, 1.2 Å deep: 400.59", "N bonded to 3 Si, 2.9 Å deep: 400.64"], "structure": {"about": "In Å, with z along the outward normal. The atoms with lines are numbered, and the rest of the species and the slab's nearest atoms follow.", "cell_ang": [[13.158, 0.0, 0.0], [-6.579, 11.395, 0.0], [0.0, 0.0, 22.0]], "atoms": ["Mo1 0.00 0.00 0.00", "F2 -0.16 0.25 1.89", "F3 -1.04 1.58 -0.17", "N4 -0.04 -0.33 -1.74", "N5 1.89 1.06 -3.10", "F 1.13 -1.46 0.39", "F -1.57 -1.04 0.23", "F 1.55 1.10 -0.04", "H 1.46 0.34 -2.48", "H 1.69 1.93 -2.56", "Si -0.62 -1.16 -3.12", "Si 0.88 1.06 -4.59", "Si 3.70 0.83 -3.06", "H -1.69 1.48 -2.36", "H -2.63 2.92 -1.37", "H -2.23 -3.10 -0.85", "H 2.53 3.19 -0.87", "H 1.65 -3.09 -1.40", "H 3.85 0.46 -0.78", "H -3.76 -0.38 -0.82", "N 4.26 2.43 -2.94", "N -2.30 -1.37 -2.98", "N 0.08 -2.71 -3.17", "N -0.11 2.45 -4.45", "N 4.03 0.00 -4.53", "N -0.06 -0.36 -4.56", "N 4.10 -0.02 -1.64", "N 1.88 1.04 -6.00", "N 2.19 3.63 -1.72", "N -2.38 3.85 -1.65", "Si 3.23 3.81 -3.07", "H -0.28 -3.33 -2.44"]}, "run_times": ["the ground state of a slab in VASP, in PBEsol and then r²SCAN and then HSE06, with its answer to a field (164 atoms): 1,644 s on 16 vCPUs (AMD EPYC).", "a core hole of a slab in VASP, in PBEsol and then r²SCAN and then HSE06, 5 runs (164 atoms): 972 to 2,529 s each on 16 vCPUs (AMD EPYC, Intel Xeon).", "a core hole of a slab in VASP, in r²SCAN and then HSE06 (164 atoms): 1,709 s on 16 vCPUs (Intel Xeon)."]}